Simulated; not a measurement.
{"title": "A molecule breaks one of a surface atom's bonds (the etchant: F₂; the proton's relay: none; the surface: diamond(111), with one F on each top C atom; the site: 1; the bond: to *C (a back bond); the atom's end groups: F; the atom's bonds to the solid: 3)", "sort": "a molecule breaks one of a surface atom's bonds", "series": [{"series": "A molecule breaks one of a surface atom's bonds (the proton's relay: none; the surface: diamond(111), with one F on each top C atom; the site: 1; the bond: to *C (a back bond); the atom's end groups: F; the atom's bonds to the solid: 3)", "what_changes": "the etchant", "here": "F₂"}, {"series": "A molecule breaks one of a surface atom's bonds (the etchant: F₂; the proton's relay: none; the atom's end groups: F; the atom's bonds to the solid: 3; the kind of bond: one to the solid)", "what_changes": "the surface and its site, and where an atom has unlike bonds the one that breaks", "here": "diamond(111), with one F on each top C atom; site 1; (*C)₃CF; bond to *C (a back bond)"}, {"series": "A molecule breaks one of a surface atom's bonds (the etchant: F₂; the proton's relay: none; the surface: diamond(111), with one F on each top C atom; the site: 1; the atom's end groups at first: F; the kind of bond: one to the solid; the earlier steps' gas: F₂)", "what_changes": "the number of earlier steps on that atom", "here": "0, (*C)₃CF, bond to *C (a back bond)"}], "method": "The structures were to be converged with r²SCAN+rVV10 on a slab, in VASP 6.6.1, after any search for them with a learned potential.", "no_result": "The search with the potential found no path. Nor did the potential find a product that holds together.", "run_times": ["r²SCAN+rVV10 relaxation in VASP, with the learned potential PET-MAD choosing the steps, 6 runs (128 to 130 atoms): 382 to 6,373 s each on 32 vCPUs (AMD EPYC, Intel Xeon).", "r²SCAN+rVV10 single point in VASP, after a rough start in RPBE, 5 runs (128 to 130 atoms): 276 to 578 s each on 32 vCPUs (AMD EPYC, Intel Xeon).", "search for the step's paths with the learned potential PET-MAD and D3(BJ), 2 runs (130 atoms): 1,748 to 6,167 s each on 16 vCPUs (Intel Xeon).", "starts for a second search with the learned potential PET-MAD and D3(BJ), 2 runs (130 atoms): 234 to 310 s each on 8 vCPUs (AMD EPYC).", "searches for saddles and their ends with a learned potential, and not DFT, 2 runs (130 atoms): 16 to 47 s each on one shared H100.", "search for the lowest product with the learned potential PET-MAD and D3(BJ), 2 runs (130 atoms): 376 to 392 s each on 16 vCPUs (AMD EPYC, Intel Xeon).", "r²SCAN+rVV10 relaxation of a molecule in VASP, with the learned potential PET-MAD choosing the steps (2 atoms): 123 s on 8 vCPUs (AMD EPYC).", "r²SCAN+rVV10 single point of a molecule in VASP, after a rough start in RPBE (2 atoms): 95 s on 8 vCPUs (AMD EPYC).", "single points on a second search's paths with the learned potential PET-MAD and D3(BJ) (130 atoms): 50 s on 4 vCPUs (AMD EPYC).", "r²SCAN+rVV10 search for saddles and their ends in VASP, with the learned potential PET-MAD choosing the steps (130 atoms): 87,788 s on 32 vCPUs (Intel Xeon).", "search for open lines to the bond with the learned potential PET-MAD and D3(BJ) (130 atoms): 582 s on 16 vCPUs (Intel Xeon)."]}